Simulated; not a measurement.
{"property": "binding energies and charge levels of a defect pair", "host": "silicon", "formula": "Si", "space_group": "Fd-3m", "defect": "In on a site of Si next to a vacancy of Si", "symbol": "In_Si–v_Si", "method": "The defects' values and the gaps are calculated by DFT, and not measured. The main ones are the hybrid HSE06's, with r²SCAN's beside them where those were obtained. The program is the DFT code, a plane-wave PAW code, at 420 eV, with one mean-value k-point in each supercell. In every functional the cell is held at r²SCAN's lattice, and the host's sites and the distances between them are r²SCAN's. At each charge r²SCAN relaxed many starts in the small cell (sites, bonds made or broken, spins and random moves), and the best of those in the main cell. HSE06 then relaxed the best few at the charges that might be stable, with further starts where a carrier might settle on one atom. In the main cell the lowest states' energies add r²SCAN's change from that k-point to a 2×2×2 mesh. Charged cells have Kumagai and Oba's correction (Phys. Rev. B 89, 195205), by our own code, with the static permittivity. Band edges are the perfect crystal's in the same functional, a hybrid's from a coarse mesh plus r²SCAN's change to a fine one, and they aren't shifted to the measured gap. As a check of the size, r²SCAN's lowest structures were relaxed again in the large cell. There is no spin–orbit coupling, dispersion term or vibrational energy. Each run's spin is collinear and fixed. Open shells with no net spin were tried only on dangling bonds in a covalent crystal, or where some moments had turned over by themselves. Holes on separate anions were mostly tried only with parallel spins, so their net spin is undecided.", "known_error": "Against 60 measured levels of pairs, most of them in Si and none a deep one in an oxide, this method's HSE06 missed by 0.09 eV on average and by at most 0.42, so close levels or spins may be in the wrong order, and 14 of the 60 came out metastable or at or beyond a band's edge. Against 18 measured binding energies HSE06 missed by 0.21 eV on average and by at most 0.74, nearly always binding too strongly. Other functionals' values weren't checked against measurements. Levels in wide-gap oxides and nitrides are probably less sure, since they move with the share of exact exchange. The large cell moved about 95% of r²SCAN's levels and bindings by 0.09 eV or less, though it tends to move a layered host's further. Searching 61 defects again, with three times the random moves, found a lower state in HSE06 for 5 of them, by 0.2 to 0.5 eV, and at 7 of 183 stable charges.", "definitions": "The two parts are nearest neighbours of their kinds of site, and an interstitial lies beside its partner or on an atom beside it. A binding energy is the separate parts' energy less the pair's, so it's positive where they attract. At a fixed charge the parts share it in the cheapest way that their counted states allow, which may leave a hole (h⁺) or an electron (e⁻) to the crystal. At a given Fermi level each has its own stable charge, and electrons come and go at that level. A neutral defect is the lowest of its neutral state and its charged ones with their carriers given to the crystal, at the band's edge or self-trapped. Each charge has the lowest sites, shape and spin that were found for it, so a level may join states on unlike sites. Levels are thermodynamic. Stable charges, structures and unlabelled values are HSE06's. A level at or just beyond an edge is of a localised state, and may lie inside the real gap, above all where HSE06's is too narrow. Another functional's values are for the same charges, from its own valence band, and may lie outside its own gap. They're left out where no such state was obtained in it, or its lowest isn't counted. A state isn't counted if a carrier has over 30% of its weight spread on the far half of the atoms, so shallow, hydrogen-like levels are missing, and such a donor or acceptor shows as charged across the gap. Nor is one in which the host breaks down at an extreme charge, by joining its anions with more holes than the parts bring or by further atoms leaving their sites, though most that have a milder charge's shape do count, as do most pairs with v_O at +2. Such states weren't searched in full. A state's energy is its cell's less the perfect cell's, with its electrons exchanged at the valence band's top and no reservoir for its atoms. Its nearest atoms are in Å from its middle. An atom's moment is the spin in its share of the cell, which can be a neighbour's dangling bond's. A small v is a vacancy.", "notes_with_values_in_HSE06_unless_they_name_another_method": ["Some of these results are doubtful; see the notes after them."], "band_gap_eV": {"HSE06": 1.14, "r2SCAN": 0.77}, "binding_energies": {"at_fixed_charge": [{"reaction": "In_Si(0) + v_Si(+1) → In_Si–v_Si(+1)", "binding_eV": {"HSE06": 2.63}}, {"reaction": "In_Si(-1) + v_Si(+1) → In_Si–v_Si(0)", "binding_eV": {"HSE06": 2.41, "r2SCAN": 2.36, "r2SCAN_in_the_large_cell": 2.3}}, {"reaction": "In_Si(-1) + v_Si(0) → In_Si–v_Si(-1)", "binding_eV": {"HSE06": 1.95, "r2SCAN": 1.95, "r2SCAN_in_the_large_cell": 1.94}}, {"reaction": "In_Si(-1) + v_Si(-1) → In_Si–v_Si(-2)", "binding_eV": {"HSE06": 1.56, "r2SCAN": 1.53, "r2SCAN_in_the_large_cell": 1.52}}], "by_fermi_level_in_HSE06": [{"fermi_level": "the valence band's top", "reaction": "In_Si(0) + v_Si(+2) + e⁻ → In_Si–v_Si(+1)", "binding_eV": {"HSE06": 2.53}}, {"fermi_level": "mid-gap", "reaction": "In_Si(-1) + v_Si(0) → In_Si–v_Si(0) + e⁻", "binding_eV": {"HSE06": 1.98}}, {"fermi_level": "the conduction band's bottom", "reaction": "In_Si(-1) + v_Si(-2) → In_Si–v_Si(-2) + e⁻", "binding_eV": {"HSE06": 1.4}}], "between_neutral_defects_in_HSE06": {"binding_eV": {"HSE06": 2.42}, "with_their_carriers_in_the_crystal": []}, "further_apart_in_r2SCAN": {"charge": -1, "about": "Some pairings beyond nearest neighbours, on the nearest pair's kinds of site, each relaxed once at its spin, with no search. A negative energy means that it's bound more strongly.", "pairings": [{"sites_apart_Å": 3.85, "energy_above_the_nearest_pair_eV": {"r2SCAN": 1.23}}, {"sites_apart_Å": 4.52, "energy_above_the_nearest_pair_eV": {"r2SCAN": 1.97}}, {"sites_apart_Å": 5.45, "energy_above_the_nearest_pair_eV": {"r2SCAN": 1.98}}]}}, "stable_charges_in_HSE06": [1, 0, -1, -2], "charge_transition_levels": [{"transition": "(+1/0)", "above_valence_band_eV": {"HSE06": 0.35, "r2SCAN": 0.18, "r2SCAN_in_the_large_cell": 0.2}, "below_conduction_band_in_HSE06_eV": 0.79}, {"transition": "(0/-1)", "above_valence_band_eV": {"HSE06": 0.6, "r2SCAN": 0.46, "r2SCAN_in_the_large_cell": 0.45}, "below_conduction_band_in_HSE06_eV": 0.54}, {"transition": "(-1/-2)", "above_valence_band_eV": {"HSE06": 1.11, "r2SCAN": 0.89, "r2SCAN_in_the_large_cell": 0.89}, "below_conduction_band_in_HSE06_eV": 0.04}], "parts_alone": {"In_Si": {"stable_charges_in_HSE06": [0, -1], "charge_transition_levels": [{"transition": "(0/-1)", "above_valence_band_eV": {"HSE06": 0.14}, "below_conduction_band_in_HSE06_eV": 1.01}]}, "v_Si": {"stable_charges_in_HSE06": [2, 1, 0, -1, -2], "charge_transition_levels": [{"transition": "(+2/+1)", "above_valence_band_eV": {"HSE06": 0.09, "r2SCAN": -0.12, "r2SCAN_in_the_large_cell": -0.12}, "below_conduction_band_in_HSE06_eV": 1.05}, {"transition": "(+1/0)", "above_valence_band_eV": {"HSE06": 0.15, "r2SCAN": 0.06, "r2SCAN_in_the_large_cell": 0.08}, "below_conduction_band_in_HSE06_eV": 1.0}, {"transition": "(0/-1)", "above_valence_band_eV": {"HSE06": 0.71, "r2SCAN": 0.46, "r2SCAN_in_the_large_cell": 0.48}, "below_conduction_band_in_HSE06_eV": 0.43}, {"transition": "(-1/-2)", "above_valence_band_eV": {"HSE06": 0.99, "r2SCAN": 0.79, "r2SCAN_in_the_large_cell": 0.75}, "below_conduction_band_in_HSE06_eV": 0.16}]}}, "states": [{"method": "HSE06, with r²SCAN's change to the finer mesh in its energy", "charge": 1, "stable_for_fermi_levels_eV": [0.0, 0.35], "net_spin_μB": 0, "structure": "One In lies between the sites, with 6 Si at 2.88 Å. A 4-fold site of Si is empty, 1.18 Å from the In. A 4-fold site of Si is empty, 1.18 Å from the In. The two empty sites are 2.36 Å apart.", "energy_eV": {"HSE06": -4325.774}, "of_which_Kumagai_Oba_correction_eV": 0.062, "nearest_atoms": ["In 0.00 0.00 0.00", "Si 1.97 1.97 -0.75", "Si -1.97 -1.97 0.75", "Si -0.74 1.97 1.97", "Si 1.98 -0.74 1.97", "Si -1.98 0.74 -1.97", "Si 0.74 -1.97 -1.97"]}, {"method": "HSE06, with r²SCAN's change to the finer mesh in its energy", "charge": 0, "stable_for_fermi_levels_eV": [0.35, 0.6], "net_spin_μB": 1, "structure": "One In lies between the sites, with 6 Si at 2.84 to 2.87 Å. A 4-fold site of Si is empty, 1.17 Å from the In. A 4-fold site of Si is empty, 1.18 Å from the In. The two empty sites are 2.36 Å apart. Its largest moments, in μB, are 0.22 on Si and 0.21 on Si.", "energy_eV": {"HSE06": -4325.422}, "of_which_Kumagai_Oba_correction_eV": 0, "nearest_atoms": ["In 0.00 -0.01 0.00", "Si 1.95 1.95 -0.73", "Si -1.95 -1.95 0.73", "Si 0.74 -1.94 -1.97", "Si 1.94 -0.74 1.97", "Si -1.94 0.74 -1.97", "Si -0.74 1.94 1.97"]}, {"method": "HSE06, with r²SCAN's change to the finer mesh in its energy", "charge": -1, "stable_for_fermi_levels_eV": [0.6, 1.11], "net_spin_μB": 2, "structure": "One In lies between the sites, with 6 Si at 2.83 to 2.84 Å. A 4-fold site of Si is empty, 1.17 Å from the In. A 4-fold site of Si is empty, 1.19 Å from the In. The two empty sites are 2.36 Å apart. Its largest moments, in μB, are 0.21 on Si, 0.21 on Si, 0.20 on Si, 0.20 on Si, 0.20 on Si and 0.19 on Si.", "energy_eV": {"HSE06": -4324.818}, "of_which_Kumagai_Oba_correction_eV": 0.122, "nearest_atoms": ["In 0.00 0.00 0.00", "Si 1.94 0.73 -1.94", "Si 1.94 -1.93 0.74", "Si -1.94 -0.73 1.94", "Si -1.94 1.94 -0.73", "Si -0.74 -1.93 -1.94", "Si 0.74 1.94 1.95"], "next_state_found": {"method": "HSE06, with r²SCAN's change to the finer mesh in its energy", "higher_by_eV": {"HSE06": 0.15}, "net_spin_μB": 0, "structure": "One In lies between the sites, with 6 Si at 2.81 to 2.85 Å. A 4-fold site of Si is empty, 1.17 Å from the In. A 4-fold site of Si is empty, 1.18 Å from the In. The two empty sites are 2.36 Å apart."}}, {"method": "HSE06, with r²SCAN's change to the finer mesh in its energy", "charge": -2, "stable_for_fermi_levels_eV": [1.11, 1.14], "net_spin_μB": 1, "structure": "One In lies between the sites, with 6 Si at 2.81 to 2.82 Å. A 4-fold site of Si is empty, 1.18 Å from the In. A 4-fold site of Si is empty, 1.18 Å from the In. The two empty sites are 2.36 Å apart. Its largest moments, in μB, are 0.16 on Si, 0.16 on Si, 0.16 on Si and 0.16 on Si.", "energy_eV": {"HSE06": -4323.712}, "of_which_Kumagai_Oba_correction_eV": 0.435, "nearest_atoms": ["In 0.00 0.00 0.00", "Si -1.92 -0.71 1.92", "Si 1.92 0.72 -1.92", "Si 0.73 1.94 1.91", "Si 1.91 -1.94 0.73", "Si -0.73 -1.94 -1.91", "Si -1.91 1.94 -0.73"]}, {"method": "HSE06, with r²SCAN's change to the finer mesh in its energy", "charge": -3, "stable_for_fermi_levels_eV": null, "net_spin_μB": 0, "structure": "One In lies between the sites, with 6 Si at 2.79 to 2.80 Å. A 4-fold site of Si is empty, 1.17 Å from the In. A 4-fold site of Si is empty, 1.19 Å from the In. The two empty sites are 2.36 Å apart.", "energy_eV": {"HSE06": -4322.332}, "of_which_Kumagai_Oba_correction_eV": 0.938}], "search": {"charges_tried": [-3, -2, -1, 0, 1, 2, 3], "r2SCAN_relaxations_in_the_small_cell": 283, "r2SCAN_relaxations_in_the_main_cell": 13, "HSE06_relaxations": 6}, "host_crystal": {"lattice": "relaxed in r²SCAN", "primitive_cell_Å": ["0.0000 2.7221 -2.7221", "-2.7221 -2.7221 0.0000", "0.0000 2.7221 2.7221"], "atoms_Å": ["Si -2.0415 0.6805 -2.0416", "Si -0.6805 2.0416 2.0416"], "static_permittivity_in_r2SCAN_xx_yy_zz": [11.7, 11.7, 11.7], "supercells": {"small": {"atoms": 64, "nearest_image_Å": 10.9}, "main": {"atoms": 216, "nearest_image_Å": 16.3, "matrix": [[-3, -6, -3], [-3, 0, 3], [-3, 0, -3]], "k_point": [0.23, -0.23, -0.25]}, "large": {"atoms": 512, "nearest_image_Å": 21.8}}}, "notes_on_the_results": {"notes_with_values_in_HSE06_unless_they_name_another_method": ["v_Si(0) has another spin within 0.1 eV, so its spin is undecided.", "v_Si(-1) has another spin within 0.1 eV, so its spin is undecided.", "v_Si(-2) has more of the host's atoms off their sites than at 0, so its further carriers may be held by the rearranged host as much as by the defect."]}, "run_times": ["search of many r²SCAN relaxations, four at a time, in the small cell, 12 runs (63 to 64 atoms): 534 to 1,097 s each on 16 vCPUs (AMD EPYC).", "r²SCAN relaxation, in the main cell, 17 runs: 70 to 472 s each on 8 vCPUs (AMD EPYC).", "HSE06 band edges, in the primitive cell (2 atoms): 7 s on 32 vCPUs (AMD EPYC).", "r²SCAN band edges, in the primitive cell, 2 runs (2 atoms): 6 to 14 s each on 32 vCPUs (AMD EPYC).", "HSE06 relaxation, in the main cell, 7 runs: 7 to 16 s each on one H100.", "r²SCAN single point, in the main cell on 2×2×2 k-points, 16 runs: 87 to 312 s each on 16 vCPUs (AMD EPYC).", "r²SCAN single point, in the main cell, 6 runs: 71 to 190 s each on 8 vCPUs (AMD EPYC).", "r²SCAN relaxation, in the large cell: 113 s on 32 vCPUs (AMD EPYC).", "r²SCAN relaxation, in the large cell, 4 runs: 10 to 15 s each on one H100."]}